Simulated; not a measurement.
{"formula": "CuAlO2", "space_group": "R-3m", "property": "Seebeck coefficient against doping and temperature", "of": {"carriers": "electrons"}, "method": {"name": "Boltzmann equation at a constant relaxation time, on r²SCAN's bands with spin–orbit coupling", "program": "The DFT code and BoltzTraP2 26.3.1", "known_error": "In our only tests with gaps over 1 eV in r²SCAN, on three oxides and TiCoSb, whose gaps reach 2.2 eV, it fell short of all 14 measured coefficients, typically by a third."}, "notes": ["BoltzTraP2 interpolated the bands from 525 k-points that symmetry leaves distinct, and misses further points near the edges by about 1 meV.", "Each mass is that of one parabolic band with as many electrons and the same conductivity or Seebeck coefficient.", "The values without an axis are for grains of all orientations side by side.", "While one sign of carrier conducts, the coefficient depends on how the relaxation time changes with energy, and not on its length. The second set of values has scattering in proportion to the density of states, which in doped crystals missed measurements by more, nearly always falling short, and sometimes had the wrong sign.", "Doping only moves the Fermi level in the static crystal's bands, which is crude at 10²¹ per cm³. Phonon drag and polarons are left out, and whether the crystal can be so doped or so heated isn't calculated.", "The remaining notes are on the crystal's structure and ground state.", "r²SCAN puts Cu's and Ag's filled d levels too high, so such a compound's gap is typically 0.8 to 1.5 eV too narrow, and can close."], "caution": "Some of these results are doubtful; see the notes after them.", "values": {"net_doping_per_cm3": [1e+18, 1e+19, 1e+20, 1e+21], "seebeck_coefficient_microvolt_per_K": {"300 K": [-477, -282, -113, -32], "600 K": [-571, -374, -188, -74], "900 K": [-634, -437, -247, -118]}, "seebeck_coefficient_with_scattering_by_density_of_states_microvolt_per_K": {"300 K": [-423, -232, -76, -8], "600 K": [-514, -318, -136, -14], "900 K": [-566, -369, -179, -30]}, "seebeck_coefficient_by_axis_microvolt_per_K": {"a": {"300 K": [-474, -279, -109, -30], "600 K": [-565, -368, -182, -80], "900 K": [-631, -434, -246, -135]}, "c": {"300 K": [-478, -284, -115, -33], "600 K": [-574, -377, -191, -71], "900 K": [-636, -438, -248, -109]}}, "conductivity_over_relaxation_time_1e18_per_ohm_m_s": {"300 K": [0.037, 0.37, 3.6, 29], "600 K": [0.036, 0.35, 3.5, 29], "900 K": [0.034, 0.33, 3.3, 28]}, "conductivity_over_relaxation_time_by_axis_1e18_per_ohm_m_s": {"a": {"300 K": [0.021, 0.21, 2.0, 14], "600 K": [0.019, 0.19, 1.8, 14], "900 K": [0.018, 0.17, 1.7, 14]}, "c": {"300 K": [0.071, 0.71, 6.9, 61], "600 K": [0.069, 0.69, 6.8, 59], "900 K": [0.066, 0.65, 6.4, 56]}}, "fermi_level_above_the_conduction_band_bottom_eV": {"300 K": [-0.08, -0.01, 0.08, 0.35], "600 K": [-0.21, -0.09, 0.05, 0.34], "900 K": [-0.37, -0.19, 0.01, 0.31]}, "conductivity_mass_in_electron_masses": {"300 K": [0.75, 0.76, 0.78, 0.96], "600 K": [0.79, 0.79, 0.81, 0.97], "900 K": [0.84, 0.84, 0.86, 1.0]}, "seebeck_mass_in_electron_masses": {"300 K": [0.88, 0.88, 0.9, 1.1], "600 K": [0.91, 0.91, 0.93, 1.3], "900 K": [0.99, 1.0, 1.0, 1.5]}, "highest_power_factor_over_relaxation_time_1e10_W_per_m_K2_s": {"300 K": 4.6, "600 K": 16, "900 K": 39}, "doping_at_that_power_factor_per_cm3": {"300 K": 8e+19, "600 K": 1e+21, "900 K": 1e+21}, "seebeck_coefficient_at_that_power_factor_microvolt_per_K": {"300 K": -129, "600 K": -74, "900 K": -118}, "with_a_coefficient_of_at_least_100_microvolt_per_K": {"highest_power_factor_over_relaxation_time_1e10_W_per_m_K2_s": {"600 K": 13}, "doping_at_that_power_factor_per_cm3": {"600 K": 3e+20}, "seebeck_coefficient_at_that_power_factor_microvolt_per_K": {"600 K": -118}}, "gap_of_these_bands_eV": 2.24}, "structure": {"cell": {"a": 2.845, "c": 16.943}, "sites": [["Cu", "3a", 0, 0, 0], ["Al", "3b", 0, 0, 0.5], ["O", "6c", 0, 0, 0.1098]], "relaxed_in": "r²SCAN", "starting_structure": "a calculated one from the Materials Project"}, "ground_state": {"method": "r²SCAN", "program": "dft", "energy_above_hull_meV_per_atom": 0, "magnetic_order": "none"}, "notes_on_the_results": {"notes": ["The bands have a gap of 2.24 eV, against a gap of 2.24 eV without spin–orbit coupling.", "Within 0.3 eV of their bottom, the conduction bands have minima at Γ (one valley).", "The highest power factor is sought among the dopings of 10¹⁷ to 10²¹ per cm³ that give the coefficient the carriers' own sign, and leave the Fermi level within 0.5 eV of the gap. At 600 and 900 K it is still rising at one of those limits. At 600 K its coefficient is under 100 μV/K in size, so the carriers' own conduction of heat would leave a poor thermoelectric."]}, "run_times": {"this_property": ["r²SCAN+SOC single point with band energies, 2 runs (4 atoms, 256 k-points): 19 s (bands at 132 k-points) and 20 s (bands at 137 k-points) on 4 vCPUs.", "r²SCAN+SOC single point with band energies (4 atoms, 256 k-points, bands at 296 k-points): 5 s on 16 vCPUs (AMD EPYC).", "BoltzTraP2, band interpolation and Boltzmann transport (4 atoms, 4 bands, 525 irreducible k-points): 15 s on 4 vCPUs (Intel Xeon).", "BoltzTraP2, band interpolation and search for valleys (4 atoms, 4 bands, 525 irreducible k-points): 10 s on 4 vCPUs (Intel Xeon).", "Together these used 5.6 vCPU-minutes."]}}